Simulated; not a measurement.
{"step": "Ir(cod)* → Ir(cyclo[CH2CH2CHCHCH2CHCHCH])* + H*", "abbreviations": {"cod": "1,5-cyclooctadiene, C8H12"}, "face": "Ir(100)", "about": "Part of a network of reactions for the thermal atomic layer deposition of Ir on itself. The slab was cut from the crystal at rev-vdW-DF2's lattice (a = 3.859 Å), and is 7.7 Å thick, with its lowest 60% of atoms held. In rev-vdW-DF2 its surface energy is 22% above that of the lowest face that was tried, (111). In rev-vdW-DF2's tests of this slab with Cl, CO and an adatom, a finer k-mesh than the energies' moved an energy of adsorption by up to 0.009 eV (0.5%), a wider cell (where the site was the same) by 0.02 eV (0.9%), and more held layers by 0.06 eV (3.3%), where the percentages are of those energies' mean size. This face is as it was cut. A real clean Ir(100) takes on a denser, nearly hexagonal top layer, which many adsorbates undo, and which wasn't calculated.", "method": "Plane-wave PAW DFT in our DFT code. rev-vdW-DF2 made the structures and vibrations, from starts that learned potentials proposed, and r²SCAN+rVV10, optB88-vdW and RPBE are single points on those structures. optB88-vdW is close kin to rev-vdW-DF2, so their agreement shows little, and RPBE has no dispersion, so it binds large fragments too weakly. A star marks what is adsorbed. Each fragment is alone in its cell on a clean face, where a film that grows is crowded and rough. Energies are electronic, with no zero-point energy unless they say so. The slab is Ir80, with its lowest 48 atoms held, in a cell of 1.19 nm² by 27.5 Å, with a dipole correction. Its k-mesh is 2×2 shifted for structures and 3×3 shifted for energies, which are extrapolated from a Gaussian smearing of 0.2 eV. Each energy had a search for lower electronic states. rev-vdW-DF2's also tested for a magnet, and the other methods have spin only where it found one. Wavenumbers are with the slab held still, so by the reduced mass the stretch of a bond to one of its atoms is too low, by up to about half where that atom is much the lighter. Reactants and products are each at their lowest found, and apart, from runs that aren't among those timed here. Atoms count as bonded within 1.22 times the sum of their covalent radii plus 0.1 Å, and hollows of different stacking aren't told apart.", "search": "The learned potential PET-MAD began 18 scans and 40 guesses with the bonds half made, and refined the lowest, which it also tried at 24 other places. Another learned potential climbed from 32 copies of the lowest tops. DFT tried 4 of the lowest paths, and a lower one may exist. Moves between sites and conformers are taken to be faster than the step. One calculator jumped between all these structures, which is the likely cause of any warning on its trajectory's energy.", "known_errors": ["Against 15 barriers of small molecules on Ru, Rh, Ir and NiAl, derived from measurements (three are those of functionals that match molecular beams, one of them RPBE), the mean absolute error was 0.41 eV (46% of the mean size) in rev-vdW-DF2, 0.50 (55%) in r²SCAN+rVV10, 0.35 (39%) in optB88-vdW and 0.16 (18%) in RPBE. On average rev-vdW-DF2 put the 7 from the gas 0.56 eV (77%) too low, the 5 splittings on the surface 0.29 eV (31%) too low and the 3 recombinations 0.28 eV (22%) too high. In rev-vdW-DF2, 29 differences between them of over 0.2 eV (0.87 on average) were 58% off, and 86% had the right sign. So rev-vdW-DF2 missed our pass mark (0.2 eV and 25%, with differences under 50% off and 85% right in sign). RPBE met it. Trends between faces are barely tested. No measured case had a halogen, a precursor or a large ligand, or was on Mo or a silicide.", "In all 26 whole reactions that were checked against tabulated enthalpies (of metal halides, carbonyls and RuO₄), all four methods put the way from the gaseous precursor to the film too far uphill, by a mean 1.6 to 1.9 eV a molecule (47% to 57% of the mean size). Their spread doesn't show this error, and how it's shared among the steps is unknown.", "A random 162 steps were searched again on PET-MAD alone, about three times as hard and from another seed. In rev-vdW-DF2 its top was over 0.1 eV lower (about 14% of a typical barrier) in 24, and that much higher in 11. Only 10 of the lower ones were converged saddles that lead to the products, and those were at most 0.5 eV lower.", "As a test of the program alone, VASP made r²SCAN+rVV10 single points on the same structures for 1099 steps of smaller fragments without spin. Its barriers differed from our DFT code's by a mean 0.004 eV (0.6% of their mean size), and by at most 0.03."], "outcome": "The top is a saddle that was converged on DFT's forces, with a negative curvature along its mode. DFT relaxations from its two sides gave the structures before and after it. Those could stop at 0.05 eV/Å, so either may be a shelf and no true minimum.", "top_above_the_reactants_eV": {"rev-vdW-DF2": 0.97, "r²SCAN+rVV10": 0.98, "optB88-vdW": 1.04, "RPBE": 1.19, "range": "0.22 eV, 21% of their mean size (0.07 eV without RPBE)"}, "reaction_energy_eV": {"rev-vdW-DF2": -0.08, "r²SCAN+rVV10": -0.19, "optB88-vdW": 0.0, "RPBE": 0.09, "range": "0.28 eV, of values near zero (0.19 eV without RPBE)", "signs": "differ, but only by RPBE's"}, "rates": {"about": "By transition-state theory, at kT/h over the highest in free energy of the top and the two sides, with no tunnelling, diffusion or count of equivalent paths. Where two fragments meet, a constant is per site, and is to be multiplied by both coverages. The adsorbate's atoms vibrate harmonically on a rigid slab, with imaginary modes and those under 50 cm⁻¹ raised to that, which understates the entropy of what is loosely bound.", "°C": [200, 300, 400], "forward": {"rev-vdW-DF2_zero_point_change_to_the_top_eV": -0.2, "rev-vdW-DF2_prefactor_over_the_top_at_300_°C_per_s": "4.0e+12", "log10_rate_constant_per_s": {"rev-vdW-DF2": [4.3, 5.8, 6.9], "r²SCAN+rVV10": [4.2, 5.7, 6.8], "optB88-vdW": [3.5, 5.2, 6.3], "RPBE": [2.0, 3.9, 5.2], "range": [2.3, 1.9, 1.7], "range_without_RPBE": [0.8, 0.6, 0.6]}}, "backward": {"rev-vdW-DF2_zero_point_change_to_the_top_eV": -0.06, "rev-vdW-DF2_prefactor_over_the_top_at_300_°C_per_s": "4.8e+12", "log10_rate_constant_per_s": {"rev-vdW-DF2": [2.2, 4.1, 5.4], "r²SCAN+rVV10": [0.8, 2.9, 4.4], "optB88-vdW": [2.2, 4.1, 5.4], "RPBE": [1.6, 3.6, 5.0], "range": [1.4, 1.2, 1.0], "range_without_RPBE": [1.4, 1.2, 1.0]}}}, "in_rev-vdW-DF2": {"apart": {"Ir(cod)*": "Ir to 4 Ir", "Ir(cyclo[CH2CH2CHCHCH2CHCHCH])*": "Ir to 4 Ir", "H*": "H to 2 Ir"}, "along_the_path": {"before": {"eV_against_the_top_on_the_structures_mesh": -1.0, "parting_C9–H10_Å": 1.1, "bonded": "Ir to 4 Ir"}, "top": {"eV_against_the_top_on_the_structures_mesh": 0.0, "parting_C9–H10_Å": 1.54, "bonded": "Ir to 4 Ir; H to 1 Ir"}, "after": {"eV_against_the_top_on_the_structures_mesh": -0.99, "parting_C9–H10_Å": 3.42, "bonded": "Ir to 4 Ir; H to 2 Ir"}}, "at_the_top": {"bonds_to_the_slab_Å": {"Ir1–Ir(s)": [2.56, 2.63, 2.67, 2.72], "H10–Ir(s)": [1.76]}, "own_bonds_Å": {"Ir1–C2": 2.23, "Ir1–C4": 2.22, "C2–C4": 1.41, "C4–C6": 1.52, "C6–C9": 1.52, "Ir1–C12": 2.25, "C9–C12": 1.43, "Ir1–C14": 2.17, "C12–C14": 1.44, "C14–C16": 1.52, "C2–C19": 1.51, "C16–C19": 1.53}, "bader_charge_e": 0.33, "bader_charges_e": {"Ir1": 0.24, "C2": -0.08, "C4": -0.1, "C6": 0.06, "C9": -0.05, "C12": -0.09, "C14": -0.09, "C16": 0.06, "C19": 0.06}, "work_function_eV": {"clean": 5.81, "with_it": 4.41}, "d_band_centre_of_the_bonded_atoms_when_clean_eV": -2.02, "largest_move_of_a_slab_atom_Å": 0.13, "wavenumbers_cm-1": "988i 52 60 65 94 112 129 177 199 241 292 303 335 359 389 452 516 539 636 677 732 775 788 814 828 845 856 892 929 952 965 977 1012 1044 1088 1128 1170 1180 1194 1232 1253 1278 1286 1322 1333 1361 1380 1409 1426 1439 1457 1467 2904 2932 2961 2964 2978 2991 2997 3002 3009 3009 3026", "structure_Å": "Ir1 0.00 0.00 1.83; C2 -0.71 1.42 3.40; H3 -0.86 2.39 2.90; C4 -1.72 0.47 3.16; H5 -2.54 0.80 2.52; C6 -2.01 -0.84 3.89; H7 -1.84 -0.78 4.98; H8 -3.08 -1.07 3.75; C9 -1.18 -1.95 3.27; H10 -1.63 -1.95 1.79; H11 -1.58 -2.97 3.32; C12 0.24 -1.82 3.13; H13 0.74 -2.65 2.62; C14 1.06 -0.73 3.58; H15 2.11 -0.85 3.32; C16 0.81 0.06 4.87; H17 1.76 0.14 5.42; H18 0.12 -0.50 5.52; C19 0.26 1.45 4.56; H20 -0.22 1.90 5.45; H21 1.09 2.12 4.28; Ir(s) -1.50 -1.47 0.10; Ir(s) -1.45 1.34 0.02; Ir(s) 1.30 -1.42 0.03; Ir(s) 1.28 1.32 0.05"}}, "run_times": ["a search for a fragment's poses with the learned potential PET-MAD (101 atoms): 567 s on 16 vCPUs (Intel Xeon).", "a search for a step's saddles with the learned potential PET-MAD (101 atoms): 1,518 s on 16 vCPUs (Intel Xeon).", "rev-vdW-DF2 search for a saddle and its ends in our DFT code, with the learned potential PET-MAD choosing the steps, 2 runs (101 atoms): 927 to 2,895 s each on 16 vCPUs (Intel Xeon).", "rev-vdW-DF2 relaxation of a slab in our DFT code (80 atoms): 58 s on 16 vCPUs (Intel Xeon).", "rev-vdW-DF2 single point on a slab in our DFT code, with a search for lower electronic states, 3 runs (80 to 101 atoms): 70 to 650 s each on 16 vCPUs (AMD EPYC, Intel Xeon).", "r²SCAN+rVV10 single point on a slab in our DFT code, with a search for lower electronic states, 2 runs (80 to 101 atoms): 261 to 278 s each on 16 vCPUs (AMD EPYC).", "optB88-vdW single point on a slab in our DFT code, with a search for lower electronic states, 2 runs (80 to 101 atoms): 65 to 120 s each on 16 vCPUs (AMD EPYC).", "RPBE single point on a slab in our DFT code, with a search for lower electronic states, 2 runs (80 to 101 atoms): 49 to 77 s each on 16 vCPUs (AMD EPYC, Intel Xeon).", "searches for saddles and their ends with a learned potential, and not DFT (101 atoms): 23 s on one shared H100.", "rev-vdW-DF2 force constants of an adsorbate by finite differences in our DFT code, 4 runs (101 atoms): 774 to 1,464 s each on 16 vCPUs (AMD EPYC, Intel Xeon)."]}